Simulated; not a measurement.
{"formula": "Mg2PdAu6", "space_group": "C2/m", "property": "relaxed structure and formation energy", "method": {"name": "r²SCAN", "program": "dft", "known_error": "On alloys and other crystals with few anions or none in our tests, it missed measured formation enthalpies by 0.05 eV per atom and volumes by 1.5% on average. Its competing phases and elements may have used any of our builds. Put on one zero, their energies agreed within 0.13 meV per atom in nine of ten, but about one magnetic run in fifty ended in another state."}, "notes": ["A learned potential took the relaxation's first steps, and DFT finished it. No distortion of lower symmetry was looked for, except any that an order of spins or orbitals brings, so the crystal may be unstable against one.", "The values with spin–orbit coupling rest on a further run, with no atom moved. All the others leave it out.", "The hull is built from a list of measured and predicted phases of these elements, in the same method. Most of those were relaxed by a learned potential and then loosely by DFT, which in a few left the potential's cell as it was.", "In our tests the cohesive energies of 22 transition metals missed by 0.4 eV per atom on average, and a compound carries its elements' errors in proportion.", "The states at the Fermi level are averaged over about 0.1 eV.", "A label such as Au1 counts that element's sites, in the structure's order.", "The formation energy is relative to hcp Mg, fcc Pd (ferromagnetic in r²SCAN, unlike the real metal; the moments lower that metal by about 10 meV per Pd atom) and fcc Au.", "Our list of phases has no other structure of this formula, so none was compared."], "structure": {"cell": {"a": 12.496, "b": 3.94, "c": 6.569, "beta": 108.63}, "sites": [["Mg", "4i", 0.4434, 0, 0.6845], ["Pd", "2a", 0, 0, 0], ["Au", "4i", 0.1039, 0, 0.6629], ["Au", "4i", 0.2191, 0, 0.3353], ["Au", "4i", 0.3353, 0, 0.9992]], "relaxed_in": "r²SCAN", "before_relaxation": {"source": "a calculated one from the Alexandria database", "space_group": "C2/m", "cell": {"a": 12.644, "b": 3.973, "c": 6.637, "beta": 108.96}, "sites": [["Mg", "4i", 0.4434, 0, 0.6848], ["Pd", "2a", 0, 0, 0], ["Au", "4i", 0.1043, 0, 0.663], ["Au", "4i", 0.2188, 0, 0.3353], ["Au", "4i", 0.3351, 0, 0.999]]}}, "values": {"formation_energy_eV_per_atom": -0.394, "energy_above_hull_meV_per_atom": 29, "cohesive_energy_eV_per_atom": 3.51, "band_gap_eV": 0.0, "states_at_fermi_level_per_eV_per_atom": 0.29, "unenhanced_sommerfeld_coefficient_mJ_per_K2_per_mol_of_atoms": 0.69, "density_g_per_cm3": 14.49, "volume_Å3_per_atom": 17.02, "magnetic_order": "none", "formation_energy_with_spin_orbit_eV_per_atom": -0.399, "band_gap_with_spin_orbit_eV": 0.0, "states_at_fermi_level_with_spin_orbit_per_eV_per_atom": 0.3, "dimensions_of_bonding": 3, "is_polar": false, "nearest_neighbours_Å": {"Mg–Pd": 2.78, "Au–Au": 2.79, "Mg–Au": 2.8}, "neighbours": {"Mg": "2 Pd at 2.78 Å, 9 Au at 2.80 to 3.00 Å and 1 Mg at 3.17 Å [cuboctahedron]", "Pd": "4 Mg at 2.78 Å and 8 Au (4 at 2.85, 2 at 2.90 and 2 at 2.91 Å) [cuboctahedron]", "Au1": "7 Au at 2.79 to 3.03 Å, 4 Mg (2 at 2.85 and 2 at 2.93 Å) and 1 Pd at 2.90 Å [cuboctahedron]", "Au2": "3 Mg (2 at 2.80 and 1 at 3.00 Å), 8 Au at 2.84 to 3.01 Å and 1 Pd at 2.91 Å [cuboctahedron]", "Au3": "2 Mg at 2.81 and 2.88 Å, 2 Pd at 2.85 Å and 8 Au at 2.87 to 3.03 Å [cuboctahedron]"}, "shortest_distances_of_other_pairs_Å": {"Pd–Pd": 3.94}, "lowest_mixture_of_other_formulas": [{"formula": "MgPdAu2", "space_group": "P4/mmm", "share_of_atoms": 0.444, "formation_energy_eV_per_atom": -0.536, "structure_is_from": "Alexandria"}, {"formula": "Mg2Au9", "space_group": "C2/m", "share_of_atoms": 0.349, "formation_energy_eV_per_atom": -0.304, "structure_is_by_analogy": true}, {"formula": "Mg3Au10", "space_group": "P6_3/m", "share_of_atoms": 0.206, "formation_energy_eV_per_atom": -0.382, "structure_is_by_analogy": true}], "energy_above_that_mixture_meV_per_atom": 29}, "notes_on_the_results": {"notes": ["No lower state came from starting with parallel spins."]}, "run_times": {"relaxation_and_ground_state": ["The learned potential PET-MAD, first guess at the structure, which DFT may not use (9 atoms): 12 s on 4 vCPUs (Intel Xeon).", "r²SCAN single point, 2 runs (9 atoms): 11 s (225 k-points, light settings) and 13 s (72 k-points, spin-polarised) on 4 vCPUs (AMD EPYC).", "r²SCAN single point, 3 runs (9 atoms): from 7 s (225 k-points, spin-polarised, light settings) to 12 s (640 k-points) on 16 vCPUs (AMD EPYC), summing to 27 s.", "r²SCAN relaxation (9 atoms, 270 k-points, 6 steps): 14 s on 16 vCPUs (AMD EPYC).", "r²SCAN single point with band energies (9 atoms, 288 k-points, bands at 424 k-points): 15 s on 16 vCPUs (AMD EPYC).", "r²SCAN single point with density of states (9 atoms, 135 k-points, 1,080-point k-mesh for the density of states): 10 s on 16 vCPUs (AMD EPYC).", "r²SCAN+SOC single point with density of states (9 atoms, 135 k-points, 1,080-point k-mesh for the density of states): 52 s on 16 vCPUs (AMD EPYC).", "Together these used 34 vCPU-minutes."]}}